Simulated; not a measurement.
{"material": "amorphous SiO₂/largely crystalline HfO₂ with an oxide layer of 50% B and 50% P", "family": "dipole layers between amorphous silica and largely crystalline hafnia", "design": {"dopant": "P", "codopant": "B", "share": 50}, "added_cations_1e14_per_cm2": {"B": 3.63, "P": 3.63}, "method": "Learned potentials made this structure. NEP89 quenched the two films, and PET-MAD relaxed them, and then, with every mass set to 25 u, melted the middle of the stack at 5000 K, held it at 3200 K for 4.5 ps, cooled it to 1400 K in 9 ps and then to 100 K, and relaxed it. r²SCAN at 500 eV (PAW, Γ point, dipole correction) then relaxed it for up to 12 steps, towards 0.12 eV/Å. Atoms tagged 0 stayed where the potentials put them, and those tagged 2 moved as one body. The undoped stacks' and crystalline oxides' values were calculated beforehand in the DFT code, with the same PAW files. A threshold shift is the vacuum step of a blank, which is the same stack with a layer of HfO₂, less this stack's. In trials with P alone, no chain of bonds joined the silica to the hafnia in 3 of 16 cells. The shift of such a cell is that of two separate faces with the oxide between them, and not of a bonded gate stack.", "check_against_measurements": "This method missed its check: for six elements, differences between mean shifts were 0.32 V off, where 0.25 was allowed and predicting no change gives 0.44. That supports a large change's direction, and not its size. The other quantities are unchecked. No measured shift was compared for B. No measured shift was compared for P.", "limits": "There is no silicon channel, gate metal or fixed charge, and the layer was put at the interface by hand. The potentials have no explicit long-range electrostatics. PET-MAD's energies favour large dipoles more than r²SCAN's do, so it probably exaggerates differences between layers. The slab's free faces can set its gap. The melt's height is fixed by an assumed volume for each oxide, which the added thickness mostly repeats.", "note": "This is one small glass. Its step scatters from glass to glass by 0.6 to 1.2 V, depending on the layer, so only the mean of many is a prediction. A state's shares are as the DFT code divides it among the atoms, and another division would give other shares.", "zero_of_the_shifts": "The blank only adds HfO₂ to HfO₂, which should shift nothing, yet its vacuum step lies 0.26 ± 0.05 V from that of the stack with no layer, for an unknown cause. So the zero of these shifts is unsure by about that much, and those from the blank were mostly more negative than the measured ones.", "threshold_shift_of_all_cells_V": {"mean": -0.343, "standard_error": 0.113, "cells": 126, "mean_from_the_stack_with_no_layer": -0.078}, "r2SCAN": {"vacuum_step_hafnia_less_silica_eV": 2.494, "slab_gap_eV": 1.536, "highest_filled_state_shares": {"O": 0.95, "Si": 0.0, "Hf": 0.05, "P": 0.0, "B": 0.0}, "lowest_empty_state_shares": {"O": 0.65, "Si": 0.35, "Hf": 0.0, "P": 0.0, "B": 0.0}, "threshold_shift_V": -4.138, "largest_force_left_eV_per_angstrom": 0.084, "dopants": {"B": {"effective_coordination_number": 2.93, "oxygen_bond_angstrom": 1.367, "share_of_its_oxygens_on_Si": 0.27, "share_of_its_oxygens_on_Hf": 0.55}, "P": {"effective_coordination_number": 3.98, "oxygen_bond_angstrom": 1.536, "share_of_its_oxygens_on_Si": 0.0, "share_of_its_oxygens_on_Hf": 0.94}}, "Si_O_Si_bridges": 46, "oxygens_on_one_Si": 3, "O_O_bonds": 0}, "structure_from_the_learned_potentials": {"cell_angstrom": [10.5, 10.5, 29.0], "elements": "O Si Si O O Si Si O O Si O O Si O O O O O Si O O O O O O O O O Si O O Si O O O Si Si O O O Si O O O Si O O Si O O Si Si Si O Si O O O O Si O O Si Si Si O Si Si O O O O O O Hf O Hf Hf O O O O Hf Hf O Hf O O O O O O Hf Hf O O Hf Hf O O Hf O O Hf Hf O O O O Hf Hf O O Hf O O Hf O O O O O Hf O O Hf O Hf O Hf O O O O Hf O O O Hf O O O O Hf O O P B O O O O O O O O P O P B P O O B O O O B", "tags": "011101000001011010001111010101010000000011110111101000111001010111011001112211222121221112221211221122122221111211211122121212111222221211221121111111111111111111111111", "positions_angstrom": [[0.079, 10.281, 7.384], [7.097, 2.966, 12.104], [6.917, 5.497, 10.431], [1.239, 3.708, 9.548], [1.404, 2.57, 7.18], [5.82, 3.419, 8.388], [5.028, 10.358, 6.748], [2.867, 2.865, 5.07], [10.083, 4.404, 7.404], [9.795, 4.608, 5.792], [2.537, 8.238, 8.152], [5.053, 2.288, 9.145], [1.362, 2.436, 5.559], [9.136, 8.297, 11.249], [4.681, 0.191, 10.75], [9.0, 10.304, 5.225], [7.788, 6.7, 9.799], [5.268, 10.115, 8.328], [1.043, 3.939, 7.98], [8.203, 4.44, 5.441], [8.642, 9.12, 8.795], [5.655, 6.139, 11.194], [0.298, 2.476, 11.532], [0.583, 9.216, 9.713], [4.459, 1.349, 6.445], [10.164, 0.054, 11.929], [0.972, 0.906, 5.168], [4.44, 8.11, 9.894], [0.024, 10.211, 5.747], [0.79, 5.908, 12.591], [4.045, 9.175, 6.215], [4.547, 1.792, 10.656], [6.815, 3.069, 7.224], [0.403, 8.743, 5.225], [2.076, 5.134, 7.585], [9.358, 0.05, 8.436], [3.682, 5.298, 7.807], [0.218, 3.483, 5.032], [10.279, 6.094, 5.342], [7.656, 1.917, 5.106], [4.274, 6.635, 10.536], [1.168, 8.379, 12.087], [7.561, 4.373, 11.376], [2.981, 2.135, 10.744], [0.621, 7.326, 5.966], [3.917, 5.492, 9.384], [3.297, 10.409, 14.642], [5.268, 9.496, 9.834], [6.713, 9.105, 10.435], [2.228, 7.192, 5.755], [0.02, 9.142, 11.283], [4.264, 2.882, 5.916], [7.805, 0.562, 5.97], [8.265, 0.832, 7.515], [9.663, 1.402, 11.206], [5.582, 2.569, 11.608], [6.371, 4.7, 9.092], [6.435, 10.212, 5.966], [4.238, 3.925, 7.174], [1.567, 6.889, 11.598], [4.31, 6.599, 7.054], [1.184, 6.765, 9.989], [3.308, 7.849, 6.764], [1.686, 3.089, 10.992], [1.092, 7.921, 8.831], [9.665, 1.088, 9.611], [7.058, 3.302, 5.653], [8.056, 8.291, 10.058], [3.167, 6.683, 11.678], [5.545, 3.432, 5.037], [0.199, 7.421, 7.55], [6.992, 3.07, 13.684], [4.811, 8.923, 18.204], [9.694, 7.464, 20.207], [4.188, 3.747, 22.442], [0.306, 3.75, 23.917], [0.291, 9.223, 19.871], [0.3, 7.619, 15.967], [5.603, 5.502, 21.96], [3.074, 5.497, 22.154], [2.748, 0.246, 23.965], [6.715, 0.3, 19.858], [6.852, 1.996, 23.543], [5.28, 5.623, 19.789], [8.325, 5.497, 22.155], [6.852, 8.996, 23.543], [5.5, 5.965, 17.363], [7.133, 4.956, 18.891], [8.998, 6.828, 16.974], [7.997, 7.245, 23.966], [5.557, 3.75, 23.915], [5.601, 2.0, 21.957], [8.315, 6.63, 19.004], [1.603, 8.994, 23.544], [9.936, 5.236, 18.933], [4.674, 3.692, 20.305], [1.602, 5.496, 23.545], [4.189, 7.247, 22.444], [8.173, 1.859, 11.606], [2.537, 9.524, 16.814], [1.602, 1.996, 23.543], [0.307, 0.25, 23.916], [9.542, 2.793, 19.272], [9.44, 3.747, 22.443], [9.439, 7.248, 22.443], [0.306, 7.251, 23.919], [0.352, 2.001, 21.959], [6.707, 2.47, 18.582], [9.347, 0.108, 20.276], [1.659, 6.074, 19.056], [5.767, 7.78, 16.821], [3.075, 8.996, 22.155], [9.504, 6.62, 14.688], [6.465, 4.015, 17.135], [7.998, 0.246, 23.965], [6.928, 7.072, 20.361], [3.038, 9.885, 18.773], [10.351, 3.609, 17.036], [2.747, 7.244, 23.967], [3.074, 1.999, 22.154], [1.97, 8.138, 19.403], [8.324, 8.998, 22.155], [0.324, 2.641, 15.3], [2.748, 3.746, 23.968], [4.49, 7.418, 20.393], [9.438, 0.248, 22.442], [8.475, 0.159, 17.307], [5.214, 1.832, 19.764], [4.25, 0.065, 20.318], [4.188, 0.248, 22.442], [5.556, 0.251, 23.915], [0.354, 5.501, 21.96], [8.325, 1.998, 22.153], [5.556, 7.25, 23.918], [5.979, 8.815, 19.894], [0.353, 9.0, 21.959], [0.206, 0.938, 16.612], [3.461, 5.602, 18.984], [6.853, 5.496, 23.544], [5.603, 9.0, 21.96], [7.212, 8.221, 18.209], [1.384, 3.896, 19.028], [7.998, 3.746, 23.967], [8.28, 1.203, 18.988], [3.954, 1.35, 18.114], [9.744, 9.39, 15.446], [9.833, 10.209, 16.725], [2.597, 1.099, 14.944], [1.292, 6.511, 17.202], [1.904, 8.236, 14.832], [2.152, 4.079, 12.156], [0.959, 4.227, 14.252], [4.336, 8.323, 15.445], [10.409, 9.108, 17.708], [7.292, 2.59, 15.978], [1.534, 1.438, 14.233], [3.028, 9.085, 15.436], [9.112, 2.378, 14.453], [8.286, 6.466, 15.617], [3.877, 2.19, 17.011], [10.442, 3.815, 18.557], [7.179, 7.489, 15.346], [2.97, 1.916, 15.989], [1.283, 4.708, 13.064], [4.628, 3.299, 16.943], [7.695, 5.079, 15.74], [1.47, 0.24, 19.484], [7.81, 2.68, 14.748]]}, "structure_after_r2SCAN": {"cell_angstrom": [10.5, 10.5, 29.0], "elements": "O Si Si O O Si Si O O Si O O Si O O O O O Si O O O O O O O O O Si O O Si O O O Si Si O O O Si O O O Si O O Si O O Si Si Si O Si O O O O Si O O Si Si Si O Si Si O O O O O O Hf O Hf Hf O O O O Hf Hf O Hf O O O O O O Hf Hf O O Hf Hf O O Hf O O Hf Hf O O O O Hf Hf O O Hf O O Hf O O O O O Hf O O Hf O Hf O Hf O O O O Hf O O O Hf O O O O Hf O O P B O O O O O O O O P O P B P O O B O O O B", "tags": "011101000001011010001111010101010000000011110111101000111001010111011001112211222121221112221211221122122221111211211122121212111222221211221121111111111111111111111111", "positions_angstrom": [[0.079, 10.281, 7.384], [7.149, 2.955, 12.151], [6.96, 5.5, 10.481], [1.277, 3.706, 9.534], [1.404, 2.57, 7.18], [5.89, 3.412, 8.446], [5.028, 10.358, 6.748], [2.867, 2.865, 5.07], [10.083, 4.404, 7.404], [9.795, 4.608, 5.792], [2.537, 8.238, 8.152], [5.112, 2.281, 9.174], [1.362, 2.436, 5.559], [9.151, 8.34, 11.25], [4.704, 0.191, 10.756], [9.0, 10.304, 5.225], [7.818, 6.707, 9.832], [5.268, 10.115, 8.328], [1.043, 3.939, 7.98], [8.203, 4.44, 5.441], [8.648, 9.112, 8.778], [5.671, 6.13, 11.198], [0.322, 2.505, 11.494], [0.586, 9.222, 9.705], [4.459, 1.349, 6.445], [10.216, 0.078, 11.922], [0.972, 0.906, 5.168], [4.474, 8.1, 9.872], [0.024, 10.211, 5.747], [0.79, 5.838, 12.486], [4.045, 9.175, 6.215], [4.583, 1.794, 10.698], [6.815, 3.069, 7.224], [0.403, 8.743, 5.225], [2.076, 5.134, 7.585], [9.358, 0.05, 8.436], [3.682, 5.298, 7.807], [0.218, 3.483, 5.032], [10.279, 6.094, 5.342], [7.656, 1.917, 5.106], [4.299, 6.633, 10.538], [1.191, 8.365, 12.061], [7.596, 4.374, 11.414], [3.018, 2.137, 10.706], [0.621, 7.326, 5.966], [3.951, 5.489, 9.374], [3.484, 10.546, 14.569], [5.282, 9.498, 9.842], [6.734, 9.118, 10.418], [2.228, 7.192, 5.755], [0.048, 9.157, 11.297], [4.264, 2.882, 5.916], [7.805, 0.562, 5.97], [8.265, 0.832, 7.515], [9.694, 1.417, 11.208], [5.623, 2.572, 11.641], [6.448, 4.7, 9.115], [6.435, 10.212, 5.966], [4.238, 3.925, 7.174], [1.57, 6.873, 11.576], [4.31, 6.599, 7.054], [1.186, 6.759, 9.961], [3.308, 7.849, 6.764], [1.73, 3.095, 10.995], [1.09, 7.925, 8.836], [9.681, 1.085, 9.602], [7.058, 3.302, 5.653], [8.076, 8.302, 10.069], [3.173, 6.688, 11.649], [5.545, 3.432, 5.037], [0.199, 7.421, 7.55], [7.116, 3.021, 13.72], [4.944, 8.974, 18.148], [9.785, 7.605, 20.158], [4.311, 3.849, 22.404], [0.429, 3.852, 23.879], [0.448, 9.302, 19.863], [0.48, 7.781, 15.914], [5.726, 5.604, 21.921], [3.197, 5.598, 22.116], [2.871, 0.347, 23.927], [6.859, 0.409, 19.811], [6.975, 2.098, 23.505], [5.475, 5.717, 19.799], [8.448, 5.599, 22.117], [6.976, 9.097, 23.505], [5.785, 6.078, 17.136], [7.288, 5.077, 18.832], [9.17, 6.937, 16.878], [8.12, 7.347, 23.928], [5.68, 3.852, 23.876], [5.724, 2.102, 21.919], [8.475, 6.764, 18.92], [1.726, 9.096, 23.506], [10.128, 5.399, 18.831], [4.818, 3.799, 20.256], [1.726, 5.598, 23.507], [4.312, 7.349, 22.406], [8.189, 1.857, 11.551], [2.688, 9.613, 16.719], [1.725, 2.098, 23.505], [0.43, 0.351, 23.878], [9.706, 2.964, 19.248], [9.563, 3.849, 22.405], [9.562, 7.35, 22.405], [0.429, 7.353, 23.881], [0.475, 2.102, 21.921], [6.849, 2.602, 18.563], [9.51, 0.208, 20.22], [1.961, 6.184, 18.887], [5.966, 7.913, 16.731], [3.198, 9.098, 22.117], [9.71, 6.781, 14.592], [6.666, 4.136, 17.075], [8.121, 0.347, 23.927], [7.062, 7.177, 20.274], [3.195, 9.992, 18.699], [10.563, 3.704, 17.013], [2.87, 7.345, 23.929], [3.197, 2.1, 22.116], [2.115, 8.216, 19.319], [8.447, 9.099, 22.116], [0.532, 2.721, 15.312], [2.872, 3.848, 23.93], [4.62, 7.503, 20.348], [9.561, 0.349, 22.403], [8.687, 0.329, 17.311], [5.358, 1.94, 19.733], [4.391, 0.15, 20.246], [4.311, 0.349, 22.404], [5.679, 0.353, 23.877], [0.477, 5.603, 21.922], [8.448, 2.1, 22.115], [5.679, 7.352, 23.88], [6.104, 8.923, 19.857], [0.476, 9.102, 21.921], [0.422, 1.022, 16.548], [3.751, 5.71, 18.76], [6.976, 5.598, 23.506], [5.726, 9.102, 21.922], [7.38, 8.36, 18.134], [1.57, 4.036, 19.002], [8.121, 3.848, 23.929], [8.437, 1.344, 19.006], [4.122, 1.46, 18.034], [9.864, 9.55, 15.391], [10.001, 10.327, 16.692], [2.771, 1.228, 14.865], [1.532, 6.632, 17.04], [2.074, 8.386, 14.701], [2.244, 4.072, 12.135], [1.19, 4.343, 14.294], [4.518, 8.457, 15.338], [10.574, 9.197, 17.635], [7.609, 2.698, 16.006], [1.726, 1.579, 14.118], [3.202, 9.206, 15.342], [9.339, 2.516, 14.365], [8.482, 6.584, 15.51], [4.06, 2.288, 16.929], [10.626, 3.966, 18.536], [7.376, 7.607, 15.228], [3.1, 2.037, 15.929], [1.395, 4.723, 13.062], [4.864, 3.354, 16.785], [7.924, 5.179, 15.59], [1.62, 0.314, 19.414], [8.049, 2.753, 14.756]]}, "run_times": ["melt and quench of 2 cells with the learned potential PET-MAD, 64 runs (168 atoms): 2,124 to 6,098 s each on 4 vCPUs (AMD EPYC, Intel Xeon).", "r²SCAN relaxation, 128 runs (168 atoms): 118 to 1,279 s each on 16 vCPUs (AMD EPYC, Intel Xeon).", "HSE06 single point, 4 runs (168 atoms): 417 to 1,063 s each on 16 vCPUs (AMD EPYC, Intel Xeon)."]}